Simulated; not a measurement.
{"formula": "Sr3YZn4", "space_group": "P4/mmm", "property": "Bader charges", "method": {"name": "r²SCAN, with Bader's analysis of the density", "program": "our DFT code", "known_error": "In our tests on over 100 crystals, our DFT code's and VASP's mean charges of an element differed by 0.01 e in the median, and by about 0.3 e at most, in perchlorates, where our DFT code's match a calculation with all the electrons."}, "notes": ["Sites are numbered by element in the order of the structure's list, and are given only where an element's atoms differ by 0.05 e or more.", "A Bader charge is not an oxidation state: in a salt it's usually smaller, and in an alloy it also counts how the atoms share the space.", "Our own script averages the atoms' charges, and gives any maximum of the density on a bond between two like atoms of a non-metal or metalloid to those atoms.", "Electrons between the atoms, as in an electride, count as an atom's unless the density has a maximum there."], "structure": {"cell": {"a": 3.793, "c": 15.192}, "sites": [["Sr", "1a", 0, 0, 0], ["Sr", "2g", 0, 0, 0.26], ["Y", "1b", 0, 0, 0.5], ["Zn", "2h", 0.5, 0.5, 0.1284], ["Zn", "2h", 0.5, 0.5, 0.4016]], "relaxed_in": "r²SCAN", "starting_structure": "a calculated one from the Alexandria database"}, "values": {"mean_charges_e": {"Sr": 1.23, "Y": 1.47, "Zn": -1.29}, "charges_of_unlike_sites_e": {"Zn1": -1.24, "Zn2": -1.34}, "mean_basin_volumes_Å3": {"Sr": 21.8, "Y": 18.5, "Zn": 33.7}}, "ground_state": {"method": "r²SCAN", "program": "our DFT code", "energy_above_hull_meV_per_atom": 69, "magnetic_order": "none"}, "run_times": {"this_property": ["Our DFT code, r²SCAN single point with Bader charges (8 atoms, 392 k-points): 21 s on 4 vCPUs (AMD EPYC)."]}}